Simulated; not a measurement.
{"property": "formation energy and charge levels of a defect in a 2D semiconductor or insulator", "host": "monolayer WS₂ (2H)", "formula": "WS2", "defect": "vanadium (V) on a site of W beside Cl on a site of S", "symbol": "V_W–Cl_S", "series": ["Atoms on a site of W, beside Cl on a site of S, in monolayer WS₂, with what is put in changing", "Monolayers with V on the site of a cation beside Cl on the site of an anion, with the host changing"], "method": "Plane-wave PAW DFT in our DFT code, on a free-standing monolayer that repeats only in its plane, with no symmetry and no vibrations. r²SCAN+rVV10 made 75 rough relaxations in a cell of 48 sites at one k-point, from different sites, remade bonds, random moves and net spins, and from the lowest neutral shapes among 120 relaxations in a learned potential. The search had no starts from the learned potential PET-MAD. In 3,051 other cases its starts gave a neutral form over 0.1 eV (4% of a typical gap) below the other first starts' in 1.0%, and such a form of another defect in 2.4%. That test covered only neutral states. r²SCAN+rVV10 relaxed the lowest few at each charge in the main cell of 108 sites at Γ, and HSE06, which has no dispersion here, relaxed the lowest few of those, and each charge's shape at the next. r²SCAN+rVV10 also tried HSE06's lowest. rev-vdW-DF2 relaxed only r²SCAN+rVV10's lowest, or failing that HSE06's. Each of these three functionals has its own lattice, which is held. Forces were brought under 0.025 eV/Å. The charges from −2 to +2 were tried. The screened hybrid is a single point on HSE06's structure. It is r²SCAN with a share of exact exchange that follows the sheet's calculated screening, from 7% at short range to 100% at long range. Spin–orbit coupling is only in the values that name it, which are single points with any moment along the normal. Each listed charge's lowest state in the main cell was tested by our DFT code's search for lower electronic states. A charged cell is corrected to a lone defect by our own form of the dielectric-slab correction (after Komsa and others, Phys. Rev. X 4, 031044), with r²SCAN+rVV10's static polarisabilities and the far atoms' potentials. The large cell has 243 sites.", "lab_check_and_known_error": "This kind missed its lab check for levels, sites and ionisation energies, and passed it for the type of doping. The levels were measured by tunnelling in Mo and W dichalcogenides on substrates, while these sheets are free, and are themselves uncertain by 0.1 to 0.35 eV. With spin–orbit shifts added, HSE06's one-electron levels missed 21 measured depths by 0.30 eV on average (14% of the gap, against a mark of 10%), mostly by being shallower, and ordered 87% of clearly different pairs rightly. Its charge transition levels missed 12 by 0.29 eV (15%), the screened hybrid's by 0.27 (14%), and both ordered only 55% rightly. HSE06 had the measured type of doping in 24 of 26 cases, and the site, shape or spin in 10 of 14, some of them measured on thicker crystals, and two hosts' ionisation energies missed by 3% on average. Before doubtful measurements were set aside those were 25 of 29, 10 of 15 and, for three hosts, 6%. No formation energy was checked against a measurement. In r²SCAN+rVV10, and mostly in Mo and W dichalcogenides, a cell about twice as large moved formation energies and levels by 0.02 eV on average (under 1% of the mean energy or gap), though a shallow carrier's can move by 0.2. In that functional VASP repeated 49 formation energies to 0.02 eV on average (0.7% of their mean size), and 99 levels to under 0.01 eV (0.3% of the gap). In 59 cases from across this kind, a search with three times the starts found an HSE06 state that was over 0.1 eV lower (4% of a typical gap) at 10 of 195 charges, by up to 0.85 eV, though at none in a Mo or W dichalcogenide.", "definitions": "A defect counts as named while its guests stay near their sites and no other atom leaves its own by most of a bond. Other defects of the same atoms, such as swaps, weren't searched in full. Charge transition levels are thermodynamic, between the lowest shapes and spins found at each charge, and include the weakly screened energy of charging a sheet in vacuum. Of the band gaps, only the screened hybrid's and G₀W₀'s have that energy too, so a level just beyond another method's edge (a negative depth) can be inside a free sheet's gap. The screened hybrid's depths can be a few tenths of an eV too large, as its gap is mostly wider than G₀W₀'s and lacks spin–orbit coupling. A substrate or a dielectric would narrow the gap, and make donors and acceptors shallower. A carrier spreads over the cell if its mean weight on the outer half of the atoms is over 60% of that on all. A charge that is only such a carrier isn't counted, and a method that doesn't hold a charge has no value for its levels. A defect that is positive at mid-gap acts as a donor, and one that is negative as an acceptor, while a neutral one may still be a deep trap. There two charges are given where a level lies within 0.1 eV, and a neutral defect's spread carrier counts as given up. The screening length is 2π times the in-plane polarisability. One-electron levels are Kohn–Sham eigenvalues above that method's valence band, aligned by the far atoms with no charge correction. They're among the ten bands on either side of the last filled one, less those that spread over the cell. Without spin or spin–orbit coupling each holds two electrons. HSE06's solid reservoirs have r²SCAN+rVV10's cells, which are scaled to its own minimum unless they hold layers, chains or molecules. In a limit that is rich in one of the host's elements, the monolayer sets the other's, and no further compound is considered. A method in which the monolayer is unstable against its elements has no such limits. Heights count from the bent sheet, and nearest atoms are in Å from the defect's middle, with z along the normal. Moments are Hirshfeld's. A small v is a vacancy.", "notes": ["HSE06 suits metals poorly, so its formation energies that rest on metallic vanadium are less sure, though the levels don't rest on that. In HSE06, r²SCAN+rVV10 and rev-vdW-DF2 that metal has a cohesion of about 3.5, 4.9 and 5.6 eV an atom.", "At the charge +2, HSE06 didn't hold a further hole at the defect.", "In HSE06 the level to the charge -2 lies well inside the conduction band, and isn't listed.", "In the screened hybrid the charge +1 is stable over less than 0.15 eV, which is within the method's error."], "host_values": {"lattice_constants_Å": {"HSE06": [3.159], "r²SCAN+rVV10": [3.17], "rev-vdW-DF2": [3.173]}, "bonds_in_HSE06_Å": {"W–S": [2.4]}, "band_gap_eV": {"HSE06": 2.36, "screened hybrid": 2.93, "r²SCAN+rVV10": 1.97, "rev-vdW-DF2": 1.86, "r²SCAN+rVV10 with spin–orbit coupling": 1.71, "G₀W₀ from r²SCAN, on HSE06's structure": 2.7}, "valence_band_from_the_vacuum_eV": {"HSE06": -6.11, "screened hybrid": -6.43, "r²SCAN+rVV10": -5.95, "rev-vdW-DF2": -5.93, "r²SCAN+rVV10 with spin–orbit coupling": -5.72}, "static_screening_length_in_r²SCAN+rVV10_Å": 37.7, "formation_energy_eV_per_formula_unit": {"HSE06": -2.74, "r²SCAN+rVV10": -2.55, "rev-vdW-DF2": -2.49}}, "formation_energy_when_neutral_eV": {"from non-magnetic bcc V, Cl₂ gas, bcc W and α-S": {"HSE06": -0.23, "r²SCAN+rVV10": -0.54, "rev-vdW-DF2": -0.36, "r²SCAN+rVV10 in the large cell": -0.54}, "on the two limits": "They are lower bounds, since a guest's own compounds with the host's elements may form first, which can raise them by several eV.", "W-rich, with V from non-magnetic bcc V and Cl from Cl₂ gas": {"HSE06": -1.6, "r²SCAN+rVV10": -1.82, "rev-vdW-DF2": -1.61}, "S-rich, with V from non-magnetic bcc V and Cl from Cl₂ gas": {"HSE06": -2.97, "r²SCAN+rVV10": -3.09, "rev-vdW-DF2": -2.85}}, "energy_to_part_it_into_its_two_neutral_defects_eV": {"HSE06": 2.08, "r²SCAN+rVV10": 1.99, "rev-vdW-DF2": 1.98}, "charge_with_the_Fermi_level_at_mid_gap": {"HSE06": "0", "screened hybrid": "0", "r²SCAN+rVV10": "0", "rev-vdW-DF2": "0"}, "charges_stable_within_the_gap": {"HSE06": [0, -1], "screened hybrid": [1, 0, -1]}, "charge_transition_levels": [{"transition": "(+1/0)", "from_the_vacuum_eV": {"HSE06": -6.29, "screened hybrid": -6.32, "r²SCAN+rVV10": -6.24, "r²SCAN+rVV10 in the large cell": -6.23}, "above_the_valence_band_eV": {"HSE06": -0.18, "screened hybrid": 0.11, "r²SCAN+rVV10": -0.28, "r²SCAN+rVV10 in the large cell": -0.27}, "below_the_conduction_band_eV": {"HSE06": 2.54, "screened hybrid": 2.82, "r²SCAN+rVV10": 2.26, "r²SCAN+rVV10 in the large cell": 2.25}}, {"transition": "(0/-1)", "from_the_vacuum_eV": {"HSE06": -4.21, "screened hybrid": -4.08, "r²SCAN+rVV10": -3.99, "rev-vdW-DF2": -3.89, "r²SCAN+rVV10 with spin–orbit coupling": -4.0, "r²SCAN+rVV10 in the large cell": -3.98}, "above_the_valence_band_eV": {"HSE06": 1.9, "screened hybrid": 2.35, "r²SCAN+rVV10": 1.96, "rev-vdW-DF2": 2.04, "r²SCAN+rVV10 with spin–orbit coupling": 1.73, "r²SCAN+rVV10 in the large cell": 1.97}, "below_the_conduction_band_eV": {"HSE06": 0.46, "screened hybrid": 0.58, "r²SCAN+rVV10": 0.01, "rev-vdW-DF2": -0.18, "r²SCAN+rVV10 with spin–orbit coupling": -0.01, "r²SCAN+rVV10 in the large cell": 0.01}}], "agreement_of_the_methods": "HSE06, r²SCAN+rVV10 and rev-vdW-DF2 agree on the sign of the formation energy from the elements, and span 0.31 eV, or 57% of the largest. HSE06, screened hybrid, r²SCAN+rVV10 and rev-vdW-DF2 agree on its charge at mid-gap. From the vacuum, the 3 functionals' (+1/0) levels span 0.08 eV, or 3% of HSE06's gap. From the vacuum, the 4 functionals' (0/-1) levels span 0.32 eV, or 14% of HSE06's gap.", "states": [{"charge": 1, "method": "HSE06", "net_spin_μB": 1, "structure": "One V lies on a site of W, with 5 S at 2.32 and 2.35 (×4) Å, 1 Cl at 2.42 Å and 6 W at 3.15 (×2), 3.18 (×2) and 3.20 (×2) Å. One Cl lies 0.05 Å outwards from a site of S, with 1 V at 2.42 Å and 2 W at 2.45 Å. The two sites are 2.40 Å apart. The V and the Cl are 2.41 Å apart.", "largest_moments_μB": ["V 0.85", "W 0.12", "W 0.12", "W -0.06", "W -0.06"], "Bader_charges_e": ["V +1.44", "Cl -0.55"], "one_electron_levels_in_the_gap_eV": {"HSE06": ["1.72: up, empty, 47% on W, 26% on S, 26% on V", "2.15: up, empty, 34% on W, 33% on V, 30% on S", "2.20: up, empty, 47% on V, 25% on S, 22% on W, 6% on Cl", "0.43: down, empty, 51% on W, 36% on S, 13% on V"]}, "charge_correction_eV": 0.77, "nearest_atoms": ["V 0.00 -0.90 0.02", "Cl 0.00 0.90 1.63", "S 0.00 0.88 -1.46", "S 1.55 -1.82 -1.50", "S -1.55 -1.82 -1.50", "S 1.57 -1.83 1.53", "S -1.57 -1.83 1.53", "W -1.61 1.84 0.02", "W 1.61 1.84 0.02", "W 3.15 -0.91 0.01", "W -3.15 -0.91 0.01", "S 3.17 0.91 1.58", "S -3.17 0.91 1.58", "S -1.59 3.66 1.58", "S 1.59 3.66 1.58", "W 1.62 -3.66 0.01", "W -1.62 -3.66 0.01"]}, {"charge": 0, "method": "HSE06", "net_spin_μB": 0, "structure": "One V lies on a site of W, with 5 S at 2.33 Å, 1 Cl at 2.43 Å and 6 W at 3.12 (×2), 3.15 (×2) and 3.20 (×2) Å. One Cl lies on a site of S, with 1 V at 2.43 Å and 2 W at 2.45 Å. The two sites are 2.40 Å apart. The V and the Cl are 2.44 Å apart.", "Bader_charges_e": ["V +1.44", "Cl -0.56"], "one_electron_levels_in_the_gap_eV": {"HSE06": [], "r²SCAN+rVV10 with spin–orbit coupling": ["1.59 (×2): empty"]}, "nearest_atoms": ["V 0.00 -0.92 0.01", "Cl 0.00 0.92 1.61", "S 0.00 0.89 -1.47", "S 1.53 -1.77 -1.52", "S -1.53 -1.77 -1.52", "S 1.55 -1.78 1.54", "S -1.55 -1.78 1.54", "W -1.60 1.86 0.02", "W 1.60 1.86 0.02", "W 1.58 -3.61 0.01", "W -1.58 -3.61 0.01", "W 3.14 -0.87 0.01", "W -3.15 -0.87 0.01", "S -1.58 3.69 1.57", "S 1.58 3.69 1.57", "S 3.17 0.94 1.57", "S -3.17 0.94 1.57"]}, {"charge": -1, "method": "HSE06", "net_spin_μB": 1, "structure": "One V lies 0.11 Å along the normal and 0.12 Å sideways from a site of W, with 5 S at 2.32 (×3) and 2.36 (×2) Å, 1 Cl at 2.78 Å and 6 W at 3.06 (×2), 3.17 (×2) and 3.29 (×2) Å. One Cl lies 0.17 Å outwards and 0.12 Å sideways from a site of S, with 2 W at 2.47 Å and 1 V at 2.78 Å. The two sites are 2.40 Å apart. The V and the Cl are 2.78 Å apart.", "largest_moments_μB": ["V 1.13", "Cl 0.05"], "Bader_charges_e": ["V +1.45", "Cl -0.58"], "one_electron_levels_in_the_gap_eV": {"HSE06": ["0.11: up, filled, 52% on W, 33% on S, 14% on V", "0.21: up, filled, 60% on W, 30% on S, 9% on V", "0.64: up, filled, 36% on V, 31% on W, 23% on S, 9% on Cl", "0.27: down, filled, 60% on W, 32% on S, 7% on V", "0.35: down, filled, 48% on W, 38% on S, 13% on V"], "r²SCAN+rVV10 with spin–orbit coupling": ["0.00: filled", "0.18 (×2): filled", "1.05: filled"]}, "charge_correction_eV": 0.79, "nearest_atoms": ["V 0.00 -1.03 -0.11", "Cl 0.00 1.03 1.75", "S 0.00 0.86 -1.44", "S 1.60 -1.83 -1.59", "S -1.61 -1.83 -1.59", "S 1.54 -1.81 1.50", "S -1.54 -1.81 1.50", "W -1.60 1.84 0.05", "W 1.60 1.84 0.05", "W 1.59 -3.65 -0.03", "W -1.59 -3.65 -0.03", "S -1.59 3.67 1.59", "S 1.59 3.67 1.59", "W 3.17 -0.90 0.01", "W -3.17 -0.90 0.01", "S 3.18 0.90 1.58", "S -3.18 0.90 1.59"]}], "lowest_neutral_shapes_of_the_search": [{"method": "r²SCAN+rVV10, roughly, in the small cell", "above_the_lowest_eV": 0.0, "net_spin_μB": 0, "structure": "One V lies on a site of W, with 5 S at 2.35 (×4) and 2.36 Å, 1 Cl at 2.44 Å and 6 W at 3.14 (×2), 3.16 (×2) and 3.22 (×2) Å. One Cl lies on a site of S, with 1 V at 2.44 Å and 2 W at 2.46 Å. The two sites are 2.40 Å apart. The V and the Cl are 2.44 Å apart."}, {"method": "r²SCAN+rVV10, roughly, in the small cell", "above_the_lowest_eV": 1.13, "net_spin_μB": 2, "structure": "One V lies 0.11 Å along the normal and 0.15 Å sideways from a site of W, with 5 S at 2.29, 2.33 (×2), 2.38 and 2.41 Å, 1 Cl at 2.77 Å and 6 W at 3.04, 3.10 (×2), 3.27 (×2) and 3.39 Å. One Cl lies 0.15 Å outwards and 0.11 Å sideways from a site of S, with 2 W at 2.47 and 2.49 Å and 1 V at 2.77 Å. The two sites are 2.40 Å apart. The V and the Cl are 2.76 Å apart."}], "run_times": ["r²SCAN+rVV10 single point in our DFT code (48 atoms): 13 s on 4 vCPUs (AMD EPYC).", "r²SCAN+rVV10 rough relaxations of the search, up to eight in turn, in our DFT code, 19 runs (48 atoms): 56 to 1,188 s each on 4 vCPUs (AMD EPYC 9755).", "relaxations with a learned potential, and not DFT (48 atoms): 5 s on one shared H100.", "r²SCAN+rVV10 single point in our DFT code, 6 runs (108 atoms): 21 to 158 s each on 16 vCPUs (AMD EPYC, AMD EPYC 9755).", "r²SCAN+rVV10 relaxation in our DFT code, 8 runs (108 atoms): 69 to 223 s each on 16 vCPUs (AMD EPYC 9755, Intel Xeon 6975P-C).", "HSE06 single point in our DFT code (108 atoms): 15 s on one H200.", "HSE06 relaxation in our DFT code, 10 runs (108 atoms): 11 to 23 s each on one H100.", "HSE06 search for a lower electronic state in our DFT code, 4 runs (108 atoms): 42 to 55 s each on one H100.", "r²SCAN+rVV10 search for a lower electronic state in our DFT code, 4 runs (108 atoms): 271 to 848 s each on 16 vCPUs (AMD EPYC 9755, Intel Xeon 6975P-C).", "screened hybrid single point in our DFT code (108 atoms): 20 s on one H200.", "screened hybrid single point with a search for a lower electronic state in our DFT code, 4 runs (108 atoms): 32 to 100 s each on one H100.", "rev-vdW-DF2 single point in our DFT code (108 atoms): 19 s on 16 vCPUs (AMD EPYC).", "rev-vdW-DF2 relaxation with a search for a lower electronic state in our DFT code, 4 runs (108 atoms): 74 to 214 s each on 16 vCPUs (AMD EPYC 9755, Intel Xeon 6975P-C).", "r²SCAN+rVV10 spin–orbit single point in our DFT code (108 atoms): 9 s on one H200.", "r²SCAN+rVV10 spin–orbit single point with a search for a lower electronic state in our DFT code, 4 runs (108 atoms): 16 to 36 s each on one H100.", "r²SCAN+rVV10 single point in our DFT code (243 atoms): 12 s on one H100.", "r²SCAN+rVV10 relaxation in our DFT code, 4 runs (243 atoms): 17 to 29 s each on one H100."]}